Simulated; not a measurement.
{"formula": "HgRh2S4", "space_group": "Fd-3m", "property": "spin–orbit splittings at the band edges", "method": {"name": "r²SCAN with spin–orbit coupling", "program": "dft", "known_error": "In our tests on 11 semiconductors with no atom heavier than tellurium, r²SCAN's split-off energies were typically 5% under the measured ones (in Carrier and Wei, arXiv:cond-mat/0403409), while its gaps are usually too narrow, and its spin splittings have had only one test against measurement (Sakano et al., arXiv:1205.3005)."}, "notes": ["The bands, and so the gap, were made self-consistent with spin–orbit coupling, with no atom moved.", "The crystal has an inversion, which with time reversal keeps every level twofold, so no band's spins are split.", "Coordinates of k are in the reciprocal axes of the conventional cell."], "caution": "The crystal's structure or ground state is in some doubt; see the notes after the results.", "structure": {"origin_choice": 2, "cell": {"a": 10.212}, "sites": [["Hg", "8a", 0.125, 0.125, 0.125], ["Rh", "16d", 0.5, 0.5, 0.5], ["S", "32e", 0.2683, 0.2683, 0.2683]], "relaxed_in": "r²SCAN", "starting_structure": "a calculated one, made by putting other elements into a structure from the Materials Project or the Crystallography Open Database and relaxing it with the learned potential PET-OMat"}, "values": {"r²SCAN_gap_without_the_coupling_eV": 0.86, "r²SCAN_gap_with_the_coupling_eV": 0.87, "valence_top_at": "near k = (0.62, 0.63, 0)", "conduction_bottom_at": "near k = (0.83, 0, 0)", "valence_spin_splitting_meV": 0, "valence_spin_splitting_coefficient_α_eV_Å": 0, "conduction_spin_splitting_meV": 0, "conduction_spin_splitting_coefficient_α_eV_Å": 0}, "ground_state": {"method": "r²SCAN", "program": "dft", "energy_above_hull_meV_per_atom": 0, "magnetic_order": "none"}, "notes_on_the_results": {"notes": ["Without the coupling, neither edge is a threefold level that lies clear of the other bands, so no split-off energy is given.", "The remaining notes are on the crystal's structure and ground state.", "Without spin–orbit coupling, a narrow gap in r²SCAN of a compound of Sb, Te, Hg or Tl can be too wide as well as too narrow."]}, "run_times": {"this_property": ["r²SCAN+SOC single point with band energies (14 atoms, 4×4×4 k-mesh, with a search for the band edges over many further k-points): 10 s on 16 vCPUs (Intel Xeon)."]}}